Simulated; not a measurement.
{"formula": "Y3MgCu4", "space_group": "R-3m", "property": "orbital make-up of the electronic states", "method": {"name": "r²SCAN, with Löwdin's projections of the states", "program": "our DFT code", "known_error": "In our tests on 61 crystals, our DFT code and VASP agreed within 0.05 eV on a centre and 1 point on a share nine times in ten, but another choice of orbitals often changes a share by 10 to 60% of itself, and typically moves a centre by 0.1 eV, or by 0.3 for an early metal's d and 0.7 for a metal's p."}, "notes": ["Our DFT code projects the states on free atoms' orbitals, made orthogonal by Löwdin's method, and our own script averages over energy, so counts and shares are approximate.", "A shell's centre is the mean energy of the middle 80% of its filled states, over all its element's atoms, and its marks are the means around their 10% and 90% points. Its count includes its share of the bonds, so a formally empty shell has one too.", "Energies are from the Fermi level, and states are counted down to −12 eV, or −17 for Y 4d. A shell may have gaps between its marks, so its centre is a mean and needn't be a level. Weight in a distant band can pull a mark far out, and the centre too.", "Densities of states are of both spins, and are converged to about 5%, except beside narrow peaks and in dips. Those at the Fermi level are averaged over about 0.1 eV, so beside a steep edge they take in its tail.", "The rest of the states lies in shells that aren't named, such as most elements' outer s, or in no orbital, as between the atoms. Most metals' empty p shells aren't projected on, so their neighbours' counts and shares take in part of that weight.", "The d shell of Y is wide enough to take in part of the neighbours' states, so its weight in the filled states and at the Fermi level can be too high."], "values": {"filled_shells": {"Y 4d": {"electrons_per_atom": 2.4, "centre_eV": -2.01, "lower_mark_eV": -4.1, "upper_mark_eV": -0.3}, "Cu 3d": {"electrons_per_atom": 9.7, "centre_eV": -3.13, "lower_mark_eV": -3.6, "upper_mark_eV": -2.6}}, "states_at_the_fermi_level_per_eV_per_atom": 0.61, "mean_states_per_eV_per_atom_in_ranges_from_the_fermi_level": {"−1.5 to 0 eV": 0.51, "−0.3 to 0 eV": 0.61, "0 to 0.3 eV": 0.54, "0 to 1.5 eV": 0.58}, "shares_at_the_fermi_level_percent": {"Y 4d": 59, "Cu 3d": 8, "the rest": 33}, "states_at_the_fermi_level_per_eV_per_atom_of_its_element": {"Y 4d": 0.96, "Cu 3d": 0.1}}, "structure": {"cell": {"a": 4.794, "c": 23.553}, "sites": [["Y", "3a", 0, 0, 0], ["Y", "6c", 0, 0, 0.2448], ["Mg", "3b", 0, 0, 0.5], ["Cu", "6c", 0, 0, 0.1236], ["Cu", "6c", 0, 0, 0.377]], "relaxed_in": "r²SCAN", "starting_structure": "a calculated one from the Alexandria database"}, "ground_state": {"method": "r²SCAN", "program": "our DFT code", "energy_above_hull_meV_per_atom": 52, "magnetic_order": "none"}, "notes_on_the_results": {"notes": ["Within 1.5 eV of the Fermi level the density of states, per eV and atom and averaged over about 0.1 eV, is highest (0.79) at +0.60 eV. It stays above half of that from −1.13 to +1.28 eV. Within 1.5 eV of the Fermi level it is lowest (0.21) at +1.45 eV."]}, "run_times": {"this_property": ["Our DFT code, r²SCAN single point with density of states (8 atoms, 9×9×9 k-mesh, 16×16×16 k-mesh for the density of states): 24 s on 16 vCPUs (AMD EPYC)."]}}